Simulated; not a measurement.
{"formula": "Ti2Rh3Cu", "space_group": "P-3m1", "property": "relaxed structure and formation energy", "method": {"name": "r²SCAN", "program": "dft", "known_error": "On alloys and other crystals with few anions or none in our tests, it missed measured formation enthalpies by 0.05 eV per atom and volumes by 1.5% on average. Its competing phases and elements may have used any of our builds. Put on one zero, their energies agreed within 0.13 meV per atom in nine of ten, but about one magnetic run in fifty ended in another state."}, "notes": ["A learned potential took the relaxation's first steps, and DFT finished it. No distortion of lower symmetry was looked for, except any that an order of spins or orbitals brings, so the crystal may be unstable against one.", "The hull is built from a list of measured and predicted phases of these elements, in the same method. Most of those were relaxed by a learned potential and then loosely by DFT, which in a few left the potential's cell as it was.", "In our tests the cohesive energies of 22 transition metals missed by 0.4 eV per atom on average, and a compound carries its elements' errors in proportion.", "The states at the Fermi level are averaged over about 0.1 eV.", "A label such as Ti1 counts that element's sites, in the structure's order.", "The formation energy is relative to ω-Ti (lower in r²SCAN than its usual form), fcc Rh and fcc Cu.", "Our list of phases has no other structure of this formula, so none was compared."], "structure": {"cell": {"a": 4.282, "c": 10.52}, "sites": [["Ti", "1a", 0, 0, 0], ["Ti", "1b", 0, 0, 0.5], ["Ti", "2d", "1/3", "2/3", 0.1865], ["Rh", "2c", 0, 0, 0.2441], ["Rh", "2d", "1/3", "2/3", 0.4214], ["Rh", "2d", "1/3", "2/3", 0.9234], ["Cu", "2d", "1/3", "2/3", 0.6698]], "relaxed_in": "r²SCAN", "before_relaxation": {"source": "a calculated one from the Alexandria database", "space_group": "P-3m1", "cell": {"a": 4.32, "c": 10.631}, "sites": [["Ti", "1a", 0, 0, 0], ["Ti", "1b", 0, 0, 0.5], ["Ti", "2d", "1/3", "2/3", 0.186], ["Rh", "2c", 0, 0, 0.2434], ["Rh", "2d", "1/3", "2/3", 0.4216], ["Rh", "2d", "1/3", "2/3", 0.9238], ["Cu", "2d", "1/3", "2/3", 0.6703]]}}, "values": {"formation_energy_eV_per_atom": -0.725, "energy_above_hull_meV_per_atom": 0, "cohesive_energy_eV_per_atom": 5.66, "band_gap_eV": 0.0, "states_at_fermi_level_per_eV_per_atom": 0.23, "unenhanced_sommerfeld_coefficient_mJ_per_K2_per_mol_of_atoms": 0.55, "density_g_per_cm3": 9.31, "volume_Å3_per_atom": 13.92, "magnetic_order": "none", "dimensions_of_bonding": 3, "is_polar": false, "nearest_neighbours_Å": {"Ti–Rh": 2.47, "Rh–Cu": 2.61}, "neighbours": {"Ti1": "8 Rh (2 at 2.57 and 6 at 2.60 Å) and 6 Ti at 3.16 Å", "Ti2": "8 Rh (6 at 2.61 and 2 at 2.69 Å) and 6 Cu at 3.05 Å", "Ti3": "8 Rh at 2.47 to 2.77 Å, 3 Cu at 2.90 Å and 3 Ti at 3.16 Å", "Rh1": "5 Ti (3 at 2.55, 1 at 2.57 and 1 at 2.69 Å), 3 Cu at 2.63 Å and 6 Rh (3 at 3.04 and 3 at 3.10 Å)", "Rh2": "4 Ti (1 at 2.47 and 3 at 2.61 Å), 4 Cu (1 at 2.61 and 3 at 2.65 Å) and 6 Rh (3 at 2.97 and 3 at 3.10 Å)", "Rh3": "7 Ti (3 at 2.60, 3 at 2.73 and 1 at 2.77 Å), 1 Cu at 2.67 Å and 6 Rh (3 at 2.95 and 3 at 3.04 Å)", "Cu": "8 Rh at 2.61 to 2.67 Å and 6 Ti (3 at 2.90 and 3 at 3.05 Å)"}, "lowest_mixture_of_other_formulas": [{"formula": "Ti3Rh5", "space_group": "Pbam", "share_of_atoms": 0.444, "formation_energy_eV_per_atom": -0.838, "structure_is_from": "the Materials Project"}, {"formula": "Ti3Rh4Cu", "space_group": "R-3m", "share_of_atoms": 0.444, "formation_energy_eV_per_atom": -0.753, "structure_is_by_analogy": true}, {"formula": "Cu", "share_of_atoms": 0.111}], "energy_above_that_mixture_meV_per_atom": -18}, "notes_on_the_results": {"notes": ["The relaxed crystal is itself among the listed phases, one from Alexandria.", "No lower state came from starting with parallel spins.", "Its electrons could fill whole bands, but these overlap the next by at least 0.70 eV."]}, "run_times": {"relaxation_and_ground_state": ["The learned potential PET-MAD, first guess at the structure, which DFT may not use (12 atoms): 11 s on 4 vCPUs (AMD EPYC).", "r²SCAN single point, 5 runs (12 atoms): from 6 s (243 k-points, light settings) to 23 s (576 k-points) on 4 vCPUs, summing to 69 s.", "r²SCAN relaxation (12 atoms, 243 k-points, 5 steps): 17 s on 4 vCPUs (Intel Xeon Platinum 8488C).", "r²SCAN single point with band energies (12 atoms, 243 k-points, bands at 139 k-points): 17 s on 4 vCPUs (AMD EPYC 9R45).", "Together these used 7.6 vCPU-minutes."]}}